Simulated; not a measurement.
{"formula": "BaZnSbF7", "space_group": "P2_1/c", "property": "refractive index and optical absorption", "method": {"name": "r²SCAN by independent particles, moved to HSE06's gap, without excitons, local fields, phonons or spin–orbit coupling", "program": "dft", "known_error": "In our tests on 54 crystals with direct gaps over 1.2 eV, it missed the refractive index measured below the gap by 3% on average, while Abbe numbers were about a quarter too high, and absorption near the edge was often only half the measured."}, "notes": ["If p, d or f levels of Sb form a band edge, spin–orbit coupling mixes them, which can brighten a weak or forbidden transition, though not one that parity forbids, and can shrink the spread between polarisations.", "The onsets rest on HSE06's gap, which is too narrow in such halides, and leave out excitons, which lower a real edge and so take back part of that error. In our tests on five, that gap lay from 1.5 eV under the measured edge of absorption to 0.3 above it.", "Coordinates of k are in the reciprocal axes of the conventional cell.", "The remaining notes are on the crystal's structure and ground state.", "The gap of a halide in r²SCAN is typically 25 to 35% too narrow, by our tests."], "caution": "Some of these results are doubtful; see the notes after them.", "structure": {"cell": {"a": 5.326, "b": 11.176, "c": 9.879, "beta": 94.02}, "sites": [["Ba", "4e", 0.2411, 0.1583, 0.0359], ["Zn", "4e", 0.2, 0.6497, 0.7851], ["Sb", "4e", 0.2789, 0.5773, 0.1411], ["F", "4e", 0.0024, 0.6968, 0.2215], ["F", "4e", 0.1379, 0.1218, 0.6345], ["F", "4e", 0.1425, 0.5668, 0.6156], ["F", "4e", 0.3146, 0.7279, 0.9545], ["F", "4e", 0.3568, 0.0077, 0.3647], ["F", "4e", 0.3445, 0.5307, 0.3369], ["F", "4e", 0.4834, 0.7265, 0.2096]], "relaxed_in": "r²SCAN", "starting_structure": "a calculated one from the Alexandria database"}, "values": {"refractive_index_at_long_wavelengths": 1.64, "electronic_permittivity": 2.68, "refractive_index_at_589_nm": 1.66, "refractive_index_at_589_nm_by_polarisation": {"at 30° from c": 1.64, "at 26° from a": 1.66, "along b": 1.68}, "birefringence_at_long_wavelengths": 0.039, "birefringence_at_589_nm": 0.042, "abbe_number": 45, "onset_of_direct_absorption_at_1_per_μm_eV": 5.96, "onset_above_band_gap_eV": 0.06, "onset_of_direct_absorption_at_10_per_μm_eV": 6.0, "direct_absorption_at_589_nm_per_μm": 0, "efficiency_of_an_ideal_solar_cell_0.5_μm_thick_by_direct_absorption_percent": 0.0}, "ground_state": {"method": "r²SCAN", "program": "dft", "energy_above_hull_meV_per_atom": 54, "magnetic_order": "none"}, "notes_on_the_results": {"notes": ["Every transition is moved up by 0.94 eV, which makes the least direct gap 5.94 eV, as in HSE06. The band gap in HSE06 is 5.90 eV, and without phonons nothing is absorbed between the two.", "The transition across r²SCAN's least direct gap, at the zone-boundary point k = (0.5, 0, 0), is weak: its Kane energy 2|p|²/m is 0.01 eV, as a mean over polarisations. The first transition at that point whose mean Kane energy is 1 eV or more lies 0.06 eV higher. But absorption is strong just above that gap, so the transition across the least direct gap doesn't describe the edge.", "Some polarisation reaches 1 per μm at 5.95 eV, and at 6.04 eV all of them do, a spread of 0.10 eV. The first polarisation lies at 27° from a and the last along b, 90° apart.", "Up to 13 eV, the mean ε₂, smoothed by 0.1 eV, has peaks of 2.0 at 6.4 eV, 2.1 at 7.1 eV, 2.0 at 7.7 eV and 2.1 at 9.6 eV.", "Spin–orbit coupling, which is left out, narrows the least direct gap by 0.06 eV, and may move the onsets by as much."]}, "run_times": {"this_property": ["HSE06 single point with band energies (40 atoms, 12 k-points, bands at 7 k-points): 45 s on 16 vCPUs (Intel Xeon).", "r²SCAN single point with independent-particle optics (40 atoms, 36 k-points, 18-point k-mesh for the optics, 315 bands, k·p interpolation between the k-points): 1.8 min on 16 vCPUs (Intel Xeon).", "r²SCAN single point with independent-particle optics (40 atoms, 36 k-points, 1 k-point for the optics, 97 empty bands): 46 s on 16 vCPUs (Intel Xeon).", "Together these used 52 vCPU-minutes."]}}